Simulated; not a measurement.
{"formula": "MnTeSe4", "space_group": "P2/m", "property": "magnetic ground state among collinear orders", "method": {"name": "r²SCAN+rVV10", "program": "dft", "known_error": "On metals of V to Ni other than oxides and halides in our tests, it told rightly whether a magnet has a net moment or is an antiferromagnet in 82 of 96, made strong magnets' net moments 14% too large on average, and gave moments to 13 of 22 that have no magnetic order. Its competing phases and elements may have used any of our builds. Put on one zero, their energies agreed within 0.13 meV per atom in nine of ten, but about one magnetic run in fifty ended in another state."}, "notes": ["The moments are spins alone, and a site's is that within a sphere whose radius is about 0.4 of its atom's shortest bond.", "A label such as Se1 counts that element's sites, in the structure's order.", "The values with spin–orbit coupling rest on a further run, with no atom moved and the spins started along c. All the others leave it out.", "The polarisation is averaged over about 0.1 eV.", "Moments that are too large can reverse the polarisation's sign, as they do in iron.", "In our tests, without rVV10, r²SCAN made most magnetic metals' net moments too large, a few by over half. A weak moment can be several times too large, and even a large one may not be real.", "Without a U, r²SCAN+rVV10 can turn an insulating sulfide or selenide with moments into a metal, as r²SCAN did GaV₄S₈ in our tests, though most such metals had no gap in HSE06 either."], "caution": "Some of these results are doubtful; see the notes after them.", "values": {"magnetic_order": "ferromagnetic", "kind_of_order_is_decided_in_this_method": true, "net_moment_μB_per_formula_unit": 3.02, "magnetisation_T": 0.24, "site_moments_μB": {"Mn": 3.43, "Te": 0.03, "Se1": -0.09, "Se2": -0.14}, "spin_polarisation_at_fermi_level_percent": 85, "with_spin_orbit": {"sizes_of_spin_moments_μB": {"Mn": 3.44}, "net_spin_moment_μB_per_formula_unit": 3.04}, "without_it_on_the_same_k_points": {"sizes_of_spin_moments_μB": {"Mn": 3.43}, "net_spin_moment_μB_per_formula_unit": 3.03}, "list_of_orders": [{"order": "parallel spins", "energy_meV_per_magnetic_atom": 0}, {"order": "spins opposed in none of the Mn–Mn pairs at 3.75 Å, none at 5.87 Å and half at 6.57 Å", "energy_meV_per_magnetic_atom": 13.0}, {"order": "spins opposed in none of the Mn–Mn pairs at 3.75 Å, none at 5.87 Å and all at 6.57 Å", "energy_meV_per_magnetic_atom": 21}, {"order": "spins opposed in none of the Mn–Mn pairs at 3.75 Å, all at 5.87 Å and all at 6.57 Å", "energy_meV_per_magnetic_atom": 43}, {"order": "spins opposed in all of the Mn–Mn pairs at 3.75 Å, all at 5.87 Å and all at 6.57 Å", "energy_meV_per_magnetic_atom": 46}]}, "structure": {"cell": {"a": 5.852, "b": 3.749, "c": 6.572, "beta": 91.09}, "sites": [["Mn", "1a", 0, 0, 0], ["Te", "1f", 0, 0.5, 0.5], ["Se", "2m", 0.2686, 0, 0.3062], ["Se", "2n", 0.2471, 0.5, 0.8629]], "relaxed_in": "r²SCAN+rVV10", "starting_structure": "a calculated one from the Open Quantum Materials Database"}, "ground_state": {"method": "r²SCAN+rVV10", "program": "dft", "energy_above_hull_meV_per_atom": 48}, "notes_on_the_results": {"notes": ["By their coarse meshes of k-points, the list's energies can be several meV off.", "This is the lowest state found from ten collinear starts. The list's distances and energies, per Mn, are from rougher runs with fewer k-points, on the structure relaxed from parallel spins. With the two compared states relaxed and with the full k-points, the best other state of short period (spins opposed in none of the pairs at 3.75 Å, none at 5.87 Å and all at 6.57 Å) lies 13.8 meV per Mn higher. An order that turns over less often, as with two layers up and two down, or unevenly, as with one spin in four, lies closer to parallel spins, at +10.5 meV per Mn with the full k-points, but isn't counted as the best other state. The list leaves out further states, from +51 up.", "It isn't a half-metal: the minority spin has a gap of 0.64 eV, but the Fermi level lies 0.21 eV below it."]}}